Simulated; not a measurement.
{"formula": "Hf6SnSb2", "space_group": "P-62m", "property": "orbital make-up of the electronic states", "method": {"name": "r²SCAN, with Löwdin's projections of the states", "program": "our DFT code", "known_error": "In our tests on 61 crystals, our DFT code and VASP agreed within 0.05 eV on a centre and 1 point on a share nine times in ten, but another choice of orbitals often changes a share by 10 to 60% of itself, and typically moves a centre by 0.1 eV, or by 0.3 for an early metal's d and 0.7 for a metal's p."}, "notes": ["Our DFT code projects the states on free atoms' orbitals, made orthogonal by Löwdin's method, and our own script averages over energy, so counts and shares are approximate.", "A shell's centre is the mean energy of the middle 80% of its filled states, over all its element's atoms, and its marks are the means around their 10% and 90% points. Its count includes its share of the bonds, so a formally empty shell has one too.", "Energies are from the Fermi level, and states are counted down to −17 eV. A shell may have gaps between its marks, so its centre is a mean and needn't be a level. Weight in a distant band can pull a mark far out, and the centre too.", "Densities of states are of both spins, and are converged to about 5%, except beside narrow peaks and in dips. Those at the Fermi level are averaged over about 0.1 eV, so beside a steep edge they take in its tail.", "The rest of the states lies in shells that aren't named, such as most elements' outer s, or in no orbital, as between the atoms. Most metals' empty p shells aren't projected on, so their neighbours' counts and shares take in part of that weight.", "These states are calculated without spin–orbit coupling, which would split Hf 5d, Sb 5p and Sn 5p."], "structure": {"cell": {"a": 7.564, "c": 3.993}, "sites": [["Hf", "3f", 0.4063, 0, 0], ["Hf", "3g", 0.7446, 0, 0.5], ["Sn", "1a", 0, 0, 0], ["Sb", "2d", "1/3", "2/3", 0.5]], "relaxed_in": "r²SCAN", "starting_structure": "a calculated one from the Alexandria database"}, "values": {"filled_shells": {"Hf 5d": {"electrons_per_atom": 3.2, "centre_eV": -2.22, "lower_mark_eV": -6.1, "upper_mark_eV": -0.7}, "Sn 5s": {"electrons_per_atom": 1.2, "centre_eV": -8.89, "lower_mark_eV": -9.5, "upper_mark_eV": -5.8}, "Sn 5p": {"electrons_per_atom": 3.0, "centre_eV": -3.58, "lower_mark_eV": -5.7, "upper_mark_eV": -2.0}, "Sb 5s": {"electrons_per_atom": 1.4, "centre_eV": -10.92, "lower_mark_eV": -11.6, "upper_mark_eV": -8.7}, "Sb 5p": {"electrons_per_atom": 3.6, "centre_eV": -4.31, "lower_mark_eV": -6.0, "upper_mark_eV": -2.6}}, "states_at_the_fermi_level_per_eV_per_atom": 0.29, "mean_states_per_eV_per_atom_in_ranges_from_the_fermi_level": {"−1.5 to 0 eV": 0.7, "−0.3 to 0 eV": 0.29, "0 to 0.3 eV": 0.38, "0 to 1.5 eV": 0.69}, "shares_at_the_fermi_level_percent": {"Hf 5d": 86, "Sb 5p": 4, "Sn 5p": 1, "the rest": 8}, "states_at_the_fermi_level_per_eV_per_atom_of_its_element": {"Hf 5d": 0.37, "Sn 5s": 0.006, "Sn 5p": 0.039, "Sb 5s": 0.003, "Sb 5p": 0.047}}, "ground_state": {"method": "r²SCAN", "program": "our DFT code", "energy_above_hull_meV_per_atom": 42, "magnetic_order": "none"}, "notes_on_the_results": {"notes": ["Within 1.5 eV of the Fermi level the density of states, per eV and atom and averaged over about 0.1 eV, is highest (1.49) at −1.40 eV. It stays above half of that from −1.88 to −0.88 eV, which reaches beyond those 1.5 eV. Within 1.5 eV of the Fermi level it is lowest (0.27) at −0.35 eV."]}, "run_times": {"this_property": ["Our DFT code, r²SCAN single point with density of states (9 atoms, 324 k-points, 1,700-point k-mesh for the density of states): 20 s on 16 vCPUs (AMD EPYC)."]}}